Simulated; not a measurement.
{"formula": "AgFe2F8", "space_group": "C2/m", "property": "infrared spectrum", "method": {"name": "r²SCAN+U (U = 2.5 eV on Fe), from the harmonic vibrations at Γ and the Born charges, with those charges from Berry phases, and with the electronic permittivity in HSE06", "program": "dft", "known_error": "In our tests of r²SCAN on 200 measured infrared and Raman lines of 41 crystals, half of the frequencies were within 1.6% and nine in ten within 7%, soft ones worst, but no intensity was compared with a measurement; none of those tests was on a magnet."}, "notes": ["In our tests HSE06's electronic permittivity was 5% below the measured one in MnO, and 7 to 25% below PBEsol+U's in four oxides.", "By symmetry, the optical modes are 9Ag + 6Bg, seen in Raman spectra alone; and 6Au + 9Bu, seen in infrared spectra alone.", "Only a few kinds of bond are examined in naming a mode's motion, so it may also stretch others.", "The lines are at their harmonic, transverse frequencies. Stability away from Γ wasn't calculated. Intensities are areas, averaged over directions and for a mole of the formula as it's written. A relative one has the largest as 100, and is null where symmetry forbids the line. Brackets give the direction of the field that is absorbed. Only the main shares of the kinetic energy are given.", "The remaining notes are on the crystal's structure and ground state.", "r²SCAN+U can choose the wrong magnetic order, or give one to a crystal that really has none."], "caution": "The crystal's structure or ground state is in some doubt; see the notes after the results.", "values": {"infrared_active_lines": 15, "strongest_line_cm-1": 488, "its_intensity_km_per_mol": 958, "total_intensity_km_per_mol": 4036, "highest_polar_longitudinal_frequency_cm-1": 663, "lines": [{"frequency_cm-1": 73, "symmetry": "Bg", "relative_intensity": null, "raman_active": true, "kinetic_energy": "F 99%"}, {"frequency_cm-1": 86, "symmetry": "Au (∥ b)", "relative_intensity": 3, "raman_active": false, "kinetic_energy": "Ag 49%, F 40%"}, {"frequency_cm-1": 111, "symmetry": "Au (∥ b)", "relative_intensity": 2, "raman_active": false, "kinetic_energy": "F 78%, Ag 21%"}, {"frequency_cm-1": 127, "symmetry": "Ag", "relative_intensity": null, "raman_active": true, "kinetic_energy": "F 86%"}, {"frequency_cm-1": 129, "symmetry": "Bg", "relative_intensity": null, "raman_active": true, "kinetic_energy": "F 100%"}, {"frequency_cm-1": 159, "symmetry": "Bu (⊥ b)", "relative_intensity": 2, "raman_active": false, "kinetic_energy": "F 58%, Ag 31%"}, {"frequency_cm-1": 180, "symmetry": "Bu (⊥ b)", "relative_intensity": 14, "raman_active": false, "kinetic_energy": "Ag 61%, F 31%"}, {"frequency_cm-1": 187, "symmetry": "Ag", "relative_intensity": null, "raman_active": true, "kinetic_energy": "Fe 54%, F 46%"}, {"frequency_cm-1": 197, "symmetry": "Au (∥ b)", "relative_intensity": 29, "raman_active": false, "kinetic_energy": "F 69%, Fe 31%"}, {"frequency_cm-1": 214, "symmetry": "Bg", "relative_intensity": null, "raman_active": true, "kinetic_energy": "F 99%"}, {"frequency_cm-1": 218, "symmetry": "Ag", "relative_intensity": null, "raman_active": true, "kinetic_energy": "F 74%, Fe 26%"}, {"frequency_cm-1": 231, "symmetry": "Bu (⊥ b)", "relative_intensity": 26, "raman_active": false, "kinetic_energy": "F 71%, Fe 16%"}, {"frequency_cm-1": 240, "symmetry": "Au (∥ b)", "relative_intensity": 23, "raman_active": false, "kinetic_energy": "F 92%", "motion": "stretches Ag–F and Fe–F"}, {"frequency_cm-1": 271, "symmetry": "Bu (⊥ b)", "relative_intensity": 5, "raman_active": false, "kinetic_energy": "F 65%, Ag 21%"}, {"frequency_cm-1": 271, "symmetry": "Ag", "relative_intensity": null, "raman_active": true, "kinetic_energy": "F 56%, Fe 44%"}, {"frequency_cm-1": 297, "symmetry": "Bg", "relative_intensity": null, "raman_active": true, "kinetic_energy": "Fe 68%, F 32%", "motion": "stretches Fe–F"}, {"frequency_cm-1": 299, "symmetry": "Au (∥ b)", "relative_intensity": 35, "raman_active": false, "kinetic_energy": "F 86%"}, {"frequency_cm-1": 314, "symmetry": "Bg", "relative_intensity": null, "raman_active": true, "kinetic_energy": "F 70%, Fe 30%"}, {"frequency_cm-1": 323, "symmetry": "Bu (⊥ b)", "relative_intensity": 14, "raman_active": false, "kinetic_energy": "F 83%"}, {"frequency_cm-1": 324, "symmetry": "Ag", "relative_intensity": null, "raman_active": true, "kinetic_energy": "F 65%, Fe 35%"}, {"frequency_cm-1": 330, "symmetry": "Bu (⊥ b)", "relative_intensity": 55, "raman_active": false, "kinetic_energy": "F 68%, Fe 29%", "motion": "stretches Fe–F"}, {"frequency_cm-1": 359, "symmetry": "Au (∥ b)", "relative_intensity": 43, "raman_active": false, "kinetic_energy": "F 94%", "motion": "stretches Fe–F"}, {"frequency_cm-1": 419, "symmetry": "Bu (⊥ b)", "relative_intensity": 30, "raman_active": false, "kinetic_energy": "F 64%, Fe 33%", "motion": "stretches Fe–F"}, {"frequency_cm-1": 420, "symmetry": "Bg", "relative_intensity": null, "raman_active": true, "kinetic_energy": "F 99%", "motion": "stretches Ag–F and Fe–F"}, {"frequency_cm-1": 424, "symmetry": "Ag", "relative_intensity": null, "raman_active": true, "kinetic_energy": "F 98%", "motion": "stretches Fe–F"}, {"frequency_cm-1": 458, "symmetry": "Ag", "relative_intensity": null, "raman_active": true, "kinetic_energy": "F 97%", "motion": "stretches Fe–F and Ag–F"}, {"frequency_cm-1": 488, "symmetry": "Bu (⊥ b)", "relative_intensity": 100, "raman_active": false, "kinetic_energy": "F 84%", "motion": "stretches Fe–F"}, {"frequency_cm-1": 490, "symmetry": "Ag", "relative_intensity": null, "raman_active": true, "kinetic_energy": "F 88%", "motion": "stretches Fe–F"}, {"frequency_cm-1": 568, "symmetry": "Ag", "relative_intensity": null, "raman_active": true, "kinetic_energy": "F 90%", "motion": "stretches Fe–F and Ag–F"}, {"frequency_cm-1": 570, "symmetry": "Bu (⊥ b)", "relative_intensity": 40, "raman_active": false, "kinetic_energy": "F 93%", "motion": "stretches Fe–F and Ag–F"}]}, "structure": {"cell": {"a": 8.207, "b": 6.309, "c": 5.372, "beta": 100.27}, "sites": [["Ag", "2a", 0, 0, 0], ["Fe", "4i", 0.3167, 0, 0.5523], ["F", "4i", 0.2007, 0, 0.828], ["F", "4i", 0.4412, 0, 0.2775], ["F", "8j", 0.1423, 0.192, 0.3433]], "relaxed_in": "r²SCAN+U (U = 2.5 eV on Fe)", "starting_structure": "a calculated one from the Alexandria database"}, "ground_state": {"method": "r²SCAN+U", "program": "dft", "energy_above_hull_meV_per_atom": 82, "magnetic_order": "antiferromagnetic"}, "notes_on_the_results": {"notes": ["The Born charges, as means over directions and each element's atoms, are 2.47 for Ag, 3.68 for Fe and −1.23 for F. A line's dipole needn't follow from the mean Born charges, since their principal values run from 1.78 to 3.04 for Ag, from 2.82 to 4.34 for Fe and from −2.44 to −0.53 for F.", "The remaining notes are on the crystal's structure and ground state.", "The crystal has moments on Ag, which has no U, and in our tests on such compounds the gap in r²SCAN+U was typically a third of HSE06's."]}, "run_times": {"this_property": ["r²SCAN+U finite-difference Γ-point phonons with their ground state (22 atoms, 96 k-points, spin-polarised): 8.8 min on 16 vCPUs (AMD EPYC).", "r²SCAN+U single point with Berry-phase polarisation, 21 runs (22 atoms, 196 k-points, spin-polarised): 25 s to 2.4 min each on 16 vCPUs, summing to 26 min.", "HSE06 single point (22 atoms, 30 k-points, spin-polarised): 84 s on 16 vCPUs (Intel Xeon).", "HSE06 DFPT permittivity and Born charges with their ground state (22 atoms, 30 k-points, further k-points of its own for the field's response, spin-polarised): 8.7 min on 32 vCPUs (Intel Xeon).", "Together these used 14 vCPU-hours."]}}